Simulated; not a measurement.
{"material": "amorphous Si₂₁Ag₁₅Te₅₆Se₈", "nominal_atomic_percent": {"Ag": 15.0, "Se": 8.0, "Si": 21.0, "Te": 56.0}, "how_its_cells_were_made": "The learned potential PET-MAD-S 1.6 cooled 6 melts of about 100 atoms (starting temperature 1300 to 1700 K) at 15 to 19 K/ps, under 1 GPa and with its pressure corrected to DFT's, to 45% of their starting temperature, and then to 300 K in a few ps. VASP, in r²SCAN+rVV10 without spin, then relaxed each glass's atoms and volume at 0 K. The melts were cooled under a load, which was chosen to bring six trial glasses near their measured densities. So fast a quench leaves more disorder than a real glass has, and the composition may really crystallise or unmix.", "cell": "Number 6 of 6. One cell's values scatter about the glass's.", "atoms_in_the_cell": {"Ag": 16, "Se": 8, "Si": 22, "Te": 58}, "structure": {"method": "A learned potential's quench, last relaxed in r²SCAN+rVV10 by our DFT code.", "cubic_cell_side_angstrom": 14.736, "positions_angstrom": {"Ag": [[14.36, 6.13, 6.98], [11.31, 8.83, 12.58], [13.56, 7.15, 2.36], [13.07, 9.62, 8.0], [0.24, 8.3, 12.91], [4.29, 8.21, 2.14], [10.97, 8.39, 6.4], [13.31, 5.15, 4.5], [4.75, 4.29, 1.64], [0.92, 9.46, 10.47], [12.29, 4.47, 13.6], [0.54, 13.81, 9.75], [11.23, 8.05, 9.68], [7.95, 6.27, 0.41], [4.69, 6.85, 11.11], [8.9, 4.75, 7.9]], "Se": [[3.64, 12.59, 0.67], [1.63, 2.06, 5.01], [6.79, 12.44, 6.39], [14.55, 12.42, 12.61], [14.71, 1.51, 10.89], [6.96, 0.37, 4.01], [3.44, 13.47, 5.83], [4.68, 13.25, 9.26]], "Si": [[8.15, 9.2, 3.17], [1.63, 4.89, 12.21], [8.65, 0.78, 7.47], [8.16, 14.11, 5.64], [10.43, 4.03, 2.58], [13.31, 1.6, 6.69], [9.28, 10.55, 0.47], [8.88, 12.27, 12.51], [1.85, 0.19, 6.34], [3.66, 7.5, 5.78], [2.5, 12.36, 9.57], [0.28, 14.04, 14.21], [8.76, 11.33, 6.59], [8.67, 5.65, 11.81], [1.27, 10.62, 12.95], [12.37, 1.55, 11.03], [2.89, 8.34, 7.84], [1.07, 1.06, 12.87], [3.97, 0.6, 9.96], [1.89, 13.95, 1.22], [2.7, 10.57, 0.12], [9.61, 12.95, 10.33]], "Te": [[2.68, 6.97, 13.33], [12.02, 3.82, 9.75], [5.21, 8.35, 8.88], [2.77, 1.75, 8.09], [10.27, 6.41, 13.58], [14.59, 7.9, 4.82], [13.16, 0.82, 0.38], [7.09, 2.76, 7.35], [2.35, 5.65, 4.58], [2.53, 6.06, 1.7], [6.86, 7.08, 2.74], [13.98, 5.67, 11.79], [11.28, 5.66, 6.48], [9.43, 5.73, 4.27], [12.02, 13.87, 10.18], [9.2, 3.24, 11.09], [8.29, 3.52, 1.33], [2.37, 11.59, 4.19], [4.51, 9.52, 4.57], [4.74, 9.24, 14.35], [14.28, 14.0, 7.0], [10.83, 2.12, 7.23], [3.3, 10.68, 11.34], [6.41, 5.61, 12.86], [13.8, 2.23, 4.27], [7.39, 0.83, 14.64], [4.87, 2.06, 14.62], [3.07, 14.47, 12.17], [4.95, 4.1, 4.45], [10.32, 12.78, 5.24], [7.6, 2.91, 4.41], [13.11, 8.79, 0.09], [8.28, 9.0, 5.78], [12.87, 10.06, 5.38], [7.32, 11.27, 1.93], [12.65, 4.62, 1.63], [13.93, 11.18, 1.53], [10.81, 12.35, 14.2], [7.92, 14.69, 9.74], [8.78, 6.89, 9.62], [5.53, 6.17, 6.87], [10.94, 2.05, 13.07], [8.59, 9.74, 12.82], [10.46, 9.06, 2.12], [12.97, 9.92, 10.66], [3.18, 4.49, 10.17], [14.38, 3.46, 8.06], [1.65, 10.57, 7.81], [5.34, 2.57, 10.83], [1.29, 6.87, 9.12], [1.53, 3.2, 14.11], [0.39, 13.5, 3.19], [10.83, 1.78, 3.83], [10.89, 14.6, 1.71], [3.25, 1.22, 2.07], [6.64, 13.13, 13.19], [1.46, 9.57, 2.08], [9.41, 10.79, 9.01]]}}, "density": {"method": "The volume that VASP's r²SCAN+rVV10 gave after the learned potential's quench.", "known_error": "It was about 4% under the measured density in 32 chalcogenide glasses and films.", "g_per_cm3": 5.38}, "thermal_conductivity": {"method": "Calculated by the harmonic theory of Allen and Feldman, in r²SCAN+rVV10 without spin, by our plane-wave PAW DFT code. That relaxed the cell's atoms again at its volume, to 0.003 eV/Å, and found its force constants by perturbation theory, at 420 eV and Γ. They were interpolated to 4×4×4 wavevectors. The long-ranged forces of the Born charges are left out in this cell, where the filled and empty levels at that k-point, which may be a defect's, lie within 0.5 eV, and the levels there are smeared by 0.05 eV. A mode's diffusivity sums its couplings to the others by the heat flux, and we gave that sum's delta function a Gaussian's standard deviation of 0.32 meV, which is four spacings of the lower half of the modes. The modes have Bose–Einstein statistics, and the structure is frozen at every temperature. Anharmonicity, the long free paths of sound waves, any electrons' heat and a film's interfaces are left out.", "known_error": "It usually reads low, and it failed its check on changes. For about 35 chalcogenide glasses and films at room temperature, it gave a median of about 0.75 of the measured value, and 0.6 to 1.15 for eight in ten. Most bulk selenides read about 0.7, as did Ge₂Sb₂Te₅, the best-measured film, while one laboratory's films and two Te-rich glasses mostly read high. It followed the changes among bulk Ge–Ga–Se glasses, but among like tellurides it did worse than assuming none. Other temperatures are unchecked, and many such glasses soften or crystallise below 600 K.", "at_300_k_w_per_m_k": 0.14, "along_x_y_and_z_at_300_k_w_per_m_k": [0.111, 0.145, 0.165], "by_temperature_w_per_m_k": {"100 K": 0.13, "150 K": 0.136, "200 K": 0.138, "250 K": 0.14, "300 K": 0.14, "400 K": 0.141, "500 K": 0.141, "600 K": 0.142}, "notes_on_the_results": {"cautions": ["It had an imaginary mode of 3.6 cm⁻¹ at Γ, and was pushed along that and relaxed again."]}}, "run_times": ["r²SCAN+rVV10 relaxation, perturbation theory and Allen–Feldman sums in our DFT code (104 atoms): 7,738 s on 16 vCPUs (AMD EPYC)."]}